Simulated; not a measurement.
{"formula": "Ag4Sn2Se5", "space_group": "R-3m", "property": "optical response and colour of a metal", "method": {"name": "r²SCAN+rVV10", "program": "dft", "known_error": "In our tests on 21 metals, its reflectance near 633 nm missed the measured one by 4 percentage points in the median, but by 19 to 28 in copper, TiN and AuAl₂, and in an earlier test by 38 in VN."}, "notes": ["The spectrum is that of independent particles, without local fields or spin–orbit coupling. The free electrons' damping isn't calculated, but taken as 0.1 eV. The transitions between bands are smeared by 0.1 eV, and their lifetimes, which would smooth peaks and dips, are left out.", "A reflectance is a flat surface's at normal incidence, and the colour is that of its mirror reflection in daylight. They and ε are means over polarisations. The film is free-standing and has that mean ε, and the sunlight is AM1.5G. The sphere is far smaller than the wavelength, and a value for a range is a mean over photon energy.", "r²SCAN+rVV10 puts the filled d bands of Ag too high, so any transitions from them begin too low, in a true metal by some tenths of an eV.", "The lowest plasmon is taken as the first energy at which ε₁ rises through zero with an ε₂ under 2, or under 5 if that zero is sharp. The strongest peak of energy loss can lie far higher. Over 8 eV ε₁ often grazes zero, so the plasmon can be many eV wide, and another zero could have counted. Its energy hasn't been tested against measurement."], "structure": {"cell": {"a": 4.161, "c": 54.595}, "sites": [["Ag", "6c", 0, 0, 0.086], ["Ag", "6c", 0, 0, 0.1845], ["Sn", "6c", 0, 0, 0.3657], ["Se", "3a", 0, 0, 0], ["Se", "6c", 0, 0, 0.1324], ["Se", "6c", 0, 0, 0.2705]], "relaxed_in": "r²SCAN+rVV10", "starting_structure": "a calculated one from the Alexandria database"}, "values": {"unscreened_plasma_energy_of_free_electrons_eV": 2.45, "least_unscreened_plasma_energy_over_polarisations_eV": 1.24, "polarisation_of_plasmon_and_onset": "across c", "lowest_plasmon_eV": 14.46, "interband_onset_eV": null, "reflectance_percent": {"450 nm": 45, "550 nm": 44, "633 nm": 36, "650 nm": 36}, "permittivity_at_633_nm": {"ε1": 11, "ε2": 8.7}, "interband_ε2": {"0.5 eV": 32, "0.75 eV": 22, "1 eV": 10, "1.25 eV": 5.7, "1.5 eV": 5.3, "2 eV": 9.0, "3 eV": 16, "5 eV": 5.2}, "colour_CIELAB": {"L*": 71, "a*": -4, "b*": -4, "C*": 5}, "sunlight_absorbed_by_an_opaque_piece_percent": 58, "daylight_through_a_10_nm_film_percent": 31, "width_of_hyperbolic_range_eV": 0.0, "absorption_of_a_small_sphere_in_water_um2_per_um3": {"400 to 700 nm": 12, "700 to 1350 nm": 8.2}, "mean_interband_ε2_from_800_to_2500_nm": 13}, "ground_state": {"method": "r²SCAN+rVV10", "program": "dft", "energy_above_hull_meV_per_atom": 137, "magnetic_order": "none"}, "notes_on_the_results": {"notes": ["The free electrons' plasma energy is 2.45 eV (2.9 across c and 1.2 along c). The plasmon is given for light polarised across c, where the crystal conducts best. That polarisation's ε₁ first rises through zero at 1.22 eV, but with an ε₂ of 7.2 that is too damped to count as a plasmon. The lowest zero that is sharp, or has little loss, is the plasmon at 14.46 eV.", "Up to 8 eV, the mean ε₂ of the transitions between bands has local peaks of 16 at 2.9 eV and 9.5 at 4.1 eV. For light polarised across c, the ε₂ of the transitions between bands is already over 1 at 0.3 eV, the lowest energy that is looked at, so no onset is given. A clear window, in which it stays under 1 just above the plasmon, is looked for only where the plasmon lies under 5 eV.", "Between 0.5 and 5 eV, a small sphere of it in water absorbs with its most prominent peak at 3.72 eV, where its cross-section for each volume is 51 μm² per μm³ and ε is −0.96 + 6.4i for the polarisation that absorbs most. By 5 eV that cross-section has risen further, to 73. The sphere's plasmon needs ε₁ near −3.5 and a small ε₂.", "From 4.47 eV to 6.28 eV, ε₁ is negative for one polarisation and positive for another, and that is the widest of several such stretches. But to count as hyperbolic it has to be larger in size than ε₂ in both, and no such range is 0.05 eV wide. Within that stretch it comes nearest at 5.21 eV, where ε is 1.1 + 4.5i across c and −1.2 + 5.1i along c."]}, "run_times": {"this_property": ["r²SCAN+rVV10 single point with independent-particle optics (11 atoms, 256 k-points, 169 bands, k·p interpolation between the k-points): 2.3 min on 4 vCPUs (Intel Xeon)."]}}